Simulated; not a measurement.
{"title": "SiHCl(g) → SiHCl*, at the two atoms of the upper terrace's last dimer (bare Si and bare Si) on otherwise H-covered Si(001)-2×1 with rebonded SB steps", "sort": "addition to dangling bonds", "process": "epitaxy on Si from the vapour, or its doping, pretreatment or contamination", "equation": "SiHCl(g) → SiHCl*", "surface": "H-covered Si(001)-2×1 with rebonded SB steps: a strip of the top layer, three dimers long, that repeats every eight surface spacings. The steps cross its dimer rows, and the lower terrace's first atoms are bonded to their edges. Each dangling bond bears H, except at the reacting site. The site is the two atoms of the upper terrace's last dimer (Si and Si), which are bare. What it costs to uncover a site isn't counted. In the equation, * marks a group on the surface.", "molecules": ["chlorosilylene"], "series": [{"series": "addition to dangling bonds, as the reaction changes (crystal: Si; face: (001)-2×1 with rebonded SB steps; cover of the other sites: H; at the two atoms of the upper terrace's last dimer (bare Si and bare Si))", "what_changes": "the reaction", "here": "SiHCl(g) → SiHCl*"}, {"series": "addition to dangling bonds, as the site changes (reaction: SiHCl(g) → SiHCl*; crystal: Si; face: (001)-2×1 with rebonded SB steps; cover of the other sites: H)", "what_changes": "the site", "here": "at the two atoms of the upper terrace's last dimer (bare Si and bare Si)"}, {"series": "addition to dangling bonds, as the cover of the other sites changes (reaction: SiHCl(g) → SiHCl*; crystal: Si; face: (001)-2×1 with rebonded SB steps; at the two atoms of the upper terrace's last dimer (bare Si and bare Si))", "what_changes": "the cover of the other sites", "here": "H"}], "method": {"slab": "The slab has 7 atomic layers, and was built at the bulk's r²SCAN+rVV10 lattice constants. Its lowest two layers are held, as is the underside's ending of H. The top's reconstruction and cover were chosen, and weren't tested against others. For this record DFT relaxed all but the 128 held atoms of the slab's 294 (Si₂₀₄H₉₀), in a periodic cell of 15.37 by 30.75 Å at 90° (4.73 nm²) that is 25 Å high.", "dft": "Plane-wave PAW DFT in our DFT code, with a cutoff of 510 eV (around which the plane waves fade out), the single k-point (0.25, 0.25), Gaussian smearing of 0.02 eV and a dipole correction. Each gas is one molecule in a box, at the same cutoff. Structures were converged on r²SCAN+rVV10's own forces, to 0.03 eV/Å unless a doubt says otherwise, by our optimiser, in which a learned potential only chooses the next point. Each energy is then a single point with a search for lower electronic states, magnetic ones included. The values in HSE06-D3(BJ), rev-vdW-DF2 and RPBE are such single points on r²SCAN+rVV10's structures, and not those methods' own minima or saddles. RPBE has no dispersion term, so can put a state that dispersion binds, as it does a large adsorbed molecule, far too high.", "search": "Paths were searched with the potential PET-MAD (PET-MAD-S 1.6, learned from r²SCAN without spin), with D3(BJ) added. From 1 choice of reacting atoms it relaxed 80 poses with the bonds half made, tried to climb from 4 of them to saddles, and drove the bonds from 10 other starts, and found 10 paths, repeats included. One of the lowest paths was then tried in DFT. A lower path, or another reaction altogether, may exist. Any barrier between the gas and the path's start wasn't searched for in DFT.", "clusters": "A value “on a cluster” is the slab's in HSE06-D3(BJ), plus the named method's less HSE06-D3(BJ)'s on H13ClSi10, which is cut from each structure around the reacting atoms, with H on its 12 cut bonds. A gas is its own cluster. Those runs are our DFT code's, all-electron and scalar-relativistic, with the functionals in x2c-TZVPPall with added diffuse functions, and with no counterpoise correction. CCSD(T) is on restricted Hartree–Fock orbitals, with a frozen core and frozen natural orbitals, in x2c-TZVPPall, and MP2 adds the step to x2c-QZVPPall with diffuse functions, without extrapolating. Whatever the cluster leaves out, such as most of a molecule's binding by dispersion, stays the hybrid's. As a test of the cut, the change from r²SCAN+rVV10 to HSE06-D3(BJ) in the reaction energy differs by 0.02 eV between cluster and slab, or 1% of that value.", "zero_point_terms": "They are harmonic, from the vibrations of 9 atoms at and around the reacting bonds, with all the others held. Each is for r²SCAN+rVV10's own states, and needn't suit a method whose value is between others."}, "known_errors": ["This sort of step missed our check against measurements. Against the measured activation energy of acetylene's sticking on Si(001), with zero-point terms added and the lowest of our mechanisms, r²SCAN+rVV10 was 0.50 eV too low (311% of its size). On the same structures the error was 0.48 eV (302%) in HSE06-D3(BJ), 0.41 eV (255%) in rev-vdW-DF2, 0.01 eV (6%) in RPBE. An apparent activation energy of sticking is only a rough measure of the saddle's energy from the gas.", "In 94 random steps of this kind, a second search with two to four times the tries found a path more than 0.1 eV lower, or one with no barrier, in 6, where barriers averaged 1.0 eV. Six slower ones hadn't ended, and neither search can find a mechanism that wasn't among its routes.", "On our structures, mostly of non-metals, VASP's single points repeated 133 of r²SCAN+rVV10's barriers to 0.008 eV on average (1% of their mean size), and 159 reaction energies to 0.012 eV (1%). A finer k-mesh moved such values by under 0.01 eV on average (under 1%), and by 0.17 eV at most.", "Energies are electronic ones, extrapolated to no smearing, with no zero-point, thermal or entropy terms and no spin–orbit coupling. They hold for this slab and coverage, and the slab's size wasn't varied for this case."], "reacting_bonds": {"site_and_mechanism": "the Si atom bridges the two sites", "bonds_to_form": ["Si295–Si3", "Si295–Si4"]}, "outcome": "No barrier was found along this path. DFT followed it downhill to the reacted state. It starts 0.24 eV below the reactants apart, with the gas's nearest atom 4.0 Å from one of the surface's.", "values": [{"quantity": "barrier from the path's start to its end", "definition": "No saddle was found, in r²SCAN+rVV10. The other methods didn't test that.", "eV": {"r²SCAN+rVV10": 0.0}}, {"quantity": "reaction energy", "definition": "The energy of the path's end less that of the reactants apart. It's negative where the step releases energy. The product is the minimum in which this path ends, and may not be the lowest.", "eV": {"r²SCAN+rVV10": -3.39, "CCSD(T) on a cluster": -3.04, "HSE06-D3(BJ)": -3.36, "rev-vdW-DF2": -2.96, "RPBE": -2.65, "ωB97M-V on a cluster": -3.07}, "agreement": "The slab's 3 methods with dispersion agree on the sign, and span 0.43 eV, or 13% of r²SCAN+rVV10's value. RPBE, without dispersion, has the same sign as r²SCAN+rVV10.", "zero_point_term_to_add_eV": {"r²SCAN+rVV10": 0.1}}], "states": {"about": "All of these are r²SCAN+rVV10's, unless a key names another method. An atom's number is its place in the cell, and a bonded neighbour is any atom within about 1.3 times the sum of the covalent radii, which at a saddle can be a mere contact. Energies count from the surface before the step, with any arriving gas far away. Stiff vibrations are the harmonic ones above 1300 cm⁻¹, of the atoms around the reacting bonds alone. Bader's charges are left out where their basins were doubtful, and on a slab with covalent bonds between like atoms, where their signs can mislead. Löwdin's are on another scale, and are too positive by the electrons that their orbitals miss, as their mean shows. Atoms' moments are Hirshfeld's. A slab's gap and edges are those of the whole thin slab at its k-points, surface states and underside included, so they aren't the material's own. Those points omit Γ, so they can overstate even the slab's gap, and serve only to compare states. Where a molecule has no bound empty level, its LUMO is a state of its box. The dipole is the whole cell's, and is positive where its positive end is on top.", "in_order": [{"state": "the surface before the step", "is": "a minimum", "bonded_neighbours_Å": {"Si3": "Si4 2.25, Si27 2.40, Si31 2.41", "Si4": "Si3 2.25, Si32 2.42, Si28 2.43"}, "loewdin_charges_e": {"Si3": 0.1, "Si4": -0.06, "mean of all atoms": 0.04}, "moments_muB": {"cell": 0.0, "Si4": -0.17, "Si3": 0.15}, "gap_eV": {"r²SCAN+rVV10": 0.88, "HSE06-D3(BJ)": 1.2}, "band_edges_from_the_vacuum_eV": {"r²SCAN+rVV10": {"highest_filled": -4.82, "lowest_empty": -3.94}, "HSE06-D3(BJ)": {"highest_filled": -4.94, "lowest_empty": -3.75}}, "dipole_e_Å": 0.43}, {"state": "the arriving gas", "is": "a molecule of SiHCl", "stiff_vibrations_per_cm": [2000], "bonded_neighbours_Å": {"Si295": "H297 1.53, Cl296 2.08"}, "loewdin_charges_e": {"Si295": 0.46, "mean of all atoms": 0.06}, "homo_lumo_gap_eV": {"r²SCAN+rVV10": 2.43, "HSE06-D3(BJ)": 3.25}}, {"state": "the path's start", "is": "no minimum, but the point from which DFT's free relaxation began, as the potential's search placed it", "energy_eV": -0.24, "lengths_Å": {"Si295–Si3": 4.03, "Si295–Si4": 5.04}}, {"state": "the path's end", "is": "a minimum", "energy_eV": -3.39, "lengths_Å": {"Si295–Si3": 2.32, "Si295–Si4": 2.32}, "stiff_vibrations_per_cm": [2199], "bonded_neighbours_Å": {"Si3": "Si295 2.32, Si27 2.44, Si31 2.44, Si4 2.44", "Si4": "Si295 2.32, Si32 2.44, Si28 2.44, Si3 2.44", "Si295": "H297 1.48, Cl296 2.06, Si3 2.32, Si4 2.32"}, "loewdin_charges_e": {"Si3": -0.02, "Si4": -0.03, "Si295": 0.54, "mean of all atoms": 0.04}, "gap_eV": {"r²SCAN+rVV10": 1.44, "HSE06-D3(BJ)": 1.87}, "dipole_e_Å": 0.36}]}, "structures": {"about": "Positions in Å of the reacting groups and the atoms that hold them, with the vacuum along +z. The slab is periodic in its plane, so two bonded atoms may be printed a cell apart. The minima and saddles are r²SCAN+rVV10's.", "the path's start": "Si3 8.35 15.06 15.06; Si4 10.58 15.06 14.49; Si27 7.75 13.14 13.62; Si28 11.50 13.05 13.58; Si31 7.81 17.16 13.86; Si32 11.42 17.24 13.81; Si295 8.50 15.34 19.07; Cl296 10.33 14.57 19.74; H297 7.73 14.04 19.30", "the path's end": "Si3 8.39 15.08 14.79; Si4 10.83 15.09 14.80; Si27 7.74 13.09 13.55; Si28 11.48 13.09 13.56; Si31 7.80 17.23 13.81; Si32 11.42 17.23 13.81; Si295 9.61 15.06 16.77; Cl296 9.59 16.71 18.01; H297 9.61 13.84 17.61"}, "run_times": ["relaxations with the learned potential PET-MAD and D3(BJ) (294 atoms): 118 s on 8 vCPUs (AMD EPYC).", "search for the step's paths with the learned potential PET-MAD and D3(BJ) (297 atoms): 1,010 s on 16 vCPUs (Intel Xeon).", "r²SCAN+rVV10 relaxation in our DFT code, with the learned potential PET-MAD choosing the steps, 2 runs (294 atoms): 231 to 253 s each on 16 vCPUs (AMD EPYC).", "a run of our DFT code that needed more memory, 8 runs (294 to 297 atoms): 216 to 2,909 s each on 16 vCPUs (AMD EPYC, AMD EPYC 9755, Intel Xeon, Intel Xeon 6975P-C).", "r²SCAN+rVV10 single point in our DFT code, with a search for lower electronic states, 4 runs (294 to 297 atoms): 380 to 941 s each on 32 vCPUs (AMD EPYC, Intel Xeon).", "r²SCAN+rVV10 relaxation of a molecule in our DFT code, with the learned potential PET-MAD choosing the steps (3 atoms): 22 s on 8 vCPUs (Intel Xeon).", "r²SCAN+rVV10 single point of a molecule in our DFT code, with a search for lower electronic states (3 atoms): 26 s on 8 vCPUs (AMD EPYC).", "r²SCAN+rVV10 search for saddles and their ends in our DFT code, with the learned potential PET-MAD choosing the steps (297 atoms): 5,391 s on 32 vCPUs (Intel Xeon).", "rev-vdW-DF2 single point of a molecule in our DFT code, with a search for lower electronic states (3 atoms): 26 s on 8 vCPUs (AMD EPYC).", "RPBE single point of a molecule in our DFT code, with a search for lower electronic states (3 atoms): 14 s on 8 vCPUs (AMD EPYC).", "HSE06-D3(BJ) single point of a molecule in our DFT code, with a search for lower electronic states (3 atoms): 21 s on 8 vCPUs (AMD EPYC).", "rev-vdW-DF2 single point in our DFT code, with a search for lower electronic states, 2 runs (294 to 297 atoms): 224 to 308 s each on 32 vCPUs (AMD EPYC, Intel Xeon).", "RPBE single point in our DFT code, with a search for lower electronic states, 2 runs (294 to 297 atoms): 205 to 599 s each on 16 vCPUs (AMD EPYC, Intel Xeon).", "HSE06-D3(BJ) single point in our DFT code, with a search for lower electronic states (294 atoms): 80 s on one H100.", "HSE06-D3(BJ) single point in our DFT code, with a search for lower electronic states (297 atoms): 1,348 s on 32 vCPUs (AMD EPYC).", "r²SCAN+rVV10 force constants by finite differences in our DFT code, 2 runs (294 to 297 atoms): 1,394 to 1,960 s each on 16 vCPUs (AMD EPYC).", "r²SCAN+rVV10 force constants by finite differences in our DFT code (3 atoms): 46 s on 8 vCPUs (AMD EPYC).", "single points of a molecule or a capped cluster in HSE06-D3(BJ), ωB97M-V, r²SCAN+rVV10, in a triple-zeta basis, in our DFT code, 3 runs (3 to 24 atoms): 5 to 82 s each on 8 vCPUs (AMD EPYC, AMD EPYC 9755).", "CCSD(T) of a molecule or a capped cluster in a triple-zeta basis, with MP2 in a quadruple-zeta one, in our DFT code, 2 runs (21 to 24 atoms): 117 to 202 s each on 32 vCPUs (AMD EPYC 9755, Intel Xeon).", "CCSD(T) of a molecule or a capped cluster in a triple-zeta basis, with MP2 in a quadruple-zeta one, in our DFT code (3 atoms): 7 s on 8 vCPUs (AMD EPYC)."]}